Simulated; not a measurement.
{"formula": "Ti2FeIr2CuAl2", "space_group": "P-4m2", "property": "magnetic ordering temperature, exchange couplings and magnons", "method": {"name": "r²SCAN linear response, with a classical Monte Carlo", "program": "The DFT code and UppASD 6.0.2"}, "notes": ["The spins are turned slightly, with all the electrons free to relax, and the energy is mapped on E = −Σ J e·e over pairs of unit vectors, so a positive J favours parallel spins.", "The Curie–Weiss temperature is much rougher than an ordering temperature, and can have the wrong sign where couplings compete.", "A coupling's neighbours are the number of such pairs that an atom of its first site has, on average.", "The values leave out spin–orbit coupling.", "The remaining notes are on the crystal's structure and ground state.", "r²SCAN puts the magnetic metals Cr, Fe and Co too low in energy beside many of their compounds, so one that has been made can seem unstable, most of all where that element is among its competing phases.", "r²SCAN can give a metal moments that are too large, or that the real one lacks, and can choose the wrong order."], "caution": "Some of these results are doubtful; see the notes after them.", "structure": {"cell": {"a": 4.251, "c": 6.061}, "sites": [["Ti", "2g", 0, 0.5, 0.2428], ["Fe", "1a", 0, 0, 0], ["Ir", "1b", 0.5, 0.5, 0], ["Ir", "1d", 0, 0, 0.5], ["Cu", "1c", 0.5, 0.5, 0.5], ["Al", "2g", 0, 0.5, 0.7508]], "relaxed_in": "r²SCAN", "starting_structure": "a calculated one from the Open Quantum Materials Database"}, "values": {"neel_temperature_K": 488, "mean_field_temperature_K": 630, "curie_weiss_temperature_K": 191, "model_keeps_the_order": true, "magnon_bandwidth_meV": 459, "fastest_magnon_speed_km_per_s": 82, "mean_spins_with_what_they_induce_μB": {"Fe": 1.16}, "chief_couplings": [{"pair": "Fe–Fe", "distance_Å": 4.25, "neighbours": 4, "spins": "opposed", "J_meV": -13.4}, {"pair": "Fe–Fe", "distance_Å": 6.01, "neighbours": 4, "spins": "parallel", "J_meV": 20.9}, {"pair": "Fe–Fe", "distance_Å": 6.06, "neighbours": 2, "spins": "parallel", "J_meV": 14.5}, {"pair": "Fe–Fe", "distance_Å": 7.4, "neighbours": 8, "spins": "opposed", "J_meV": -1.1}, {"pair": "Fe–Fe", "distance_Å": 9.5, "neighbours": 8, "spins": "opposed", "J_meV": 0.9}, {"pair": "Fe–Fe", "distance_Å": 10.44, "neighbours": 8, "spins": "parallel", "J_meV": -0.7}]}, "ground_state": {"method": "r²SCAN", "program": "dft", "energy_above_hull_meV_per_atom": 2, "magnetic_order": "antiferromagnetic"}, "notes_on_the_results": {"notes": ["In this calculation it is a metal.", "All of one atom's couplings add up to: Fe +163 meV. In such a sum each counts as positive where it favours this order. The model fades them out between 12 and 24 Å, and each sum is of the faded ones, though the chief couplings are given whole. In the model, parallel spins lie 57 meV per spin above this order, with the structure held.", "In the model this order is stable against every small turn, so no spiral, canting or other order lies lower.", "Moments this small change their size as they turn, which the model leaves out, so the temperatures may be wrong by a factor of two or more.", "The magnons are from linear spin-wave theory without anisotropy. The higher magnons would be broadened by the electrons' spin flips. The model holds these small moments at a fixed size, so its magnons may be far off.", "The response is on a k-mesh of 384 points, with a smearing of 0.1 eV.", "A metal's distant couplings converge slowly. In our test on 142 metals of up to 16 atoms, by the force theorem, a k-mesh 1.5 times as fine, with the couplings faded out by 36 Å, changed the mean-field temperature by a median 1%. It changed those stiffnesses and magnon speeds that we would give as values by a median 3%, and one in ten by over 14%, and it reversed the order's stability against small turns in 9 of the metals."]}, "run_times": {"this_property": ["r²SCAN single point (16 atoms, 5×5×5 k-mesh, spin-polarised, light settings): 26 s on 4 vCPUs (AMD EPYC).", "r²SCAN single point with exchange couplings (16 atoms, 384 k-points, spin-polarised): 6.9 min on 8 vCPUs (Intel Xeon).", "UppASD, classical Heisenberg Monte Carlo temperature scan with the model's ground state and spin waves (2 spins and 518 couplings per cell, supercells of some thousands of spins): 5.4 min on 2 vCPUs (AMD EPYC).", "Together these used 68 vCPU-minutes."]}}